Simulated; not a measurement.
{"formula": "Ca4FeN4", "space_group": "Ibca", "property": "surface energy and band edges", "of": {"face": "(0 0 1)", "termination": "N, with 2 Ca at 0.61 Å beneath it as cut"}, "method": {"name": "r²SCAN on a slab, with HSE06 for the band edges that are marked so", "program": "dft", "known_error": "Magnets with a gap are untested, and on ten faces of other crystals ionisation energies were on average 0.8 eV too low in r²SCAN and 0.4 eV off in HSE06, and up to 1.7 and 1.1 too low."}, "notes": ["The slab was started in the crystal's magnetic order, and no other was tried at the face.", "The band edges are the crystal's own, and leave out the face's states in the gap.", "The moments are sizes, for each element's outermost atoms, however deep those lie. Each is within a sphere whose radius is about 0.4 of its atom's shortest bond, so a change in that bond at the face changes the value by that alone.", "The cut breaks 16.9 Ca–N (2.47 Å) bonds per nm², for the two new faces together.", "The slab's atoms weren't shaken in DFT, so any distortion that orders the orbitals at the face may have been missed. In our tests with a U on six faces whose ions have a choice of orbitals, shaking lowered two surface energies, by 12 and 23%.", "The slab is bare and stoichiometric. A learned potential (PET-OMat) chose its cut and starting positions, from which r²SCAN relaxed it, with its middle held. A reconstruction may have been missed.", "The remaining notes are on the crystal's structure and ground state.", "r²SCAN can choose the wrong magnetic order, or give one to a crystal that really has none."], "caution": "Some of these results are doubtful; see the notes after them.", "values": {"surface_energy_J_per_m2": 1.11, "ionisation_energy_eV": 3.95, "electron_affinity_eV": 2.86, "ionisation_energy_hse06_eV": 4.28, "electron_affinity_hse06_eV": 2.58, "gap_at_face_eV": 0.86, "empty_surface_states_below_conduction_bottom_eV": 0.24, "tensile_surface_stress_averaged_over_directions_N_per_m": 0.3, "outer_atoms_move_out_from_slab_middle_A": {"N": -0.23}, "moment_within_spheres_of_topmost_atoms_μB": {"Fe": 1.48}, "their_moment_within_spheres_in_the_crystal_μB": {"Fe": 1.49}}, "structure": {"cell": {"a": 6.826, "b": 6.938, "c": 22.241}, "sites": [["Ca", "8d", 0.25, 0.0021, 0], ["Ca", "8e", 0, 0.25, 0.1107], ["Ca", "16f", 0.1711, 0.1022, 0.3067], ["Fe", "8e", 0, 0.25, 0.4217], ["N", "8e", 0, 0.25, 0.2205], ["N", "8e", 0, 0.25, 0.4992], ["N", "16f", 0.1501, 0.1, 0.8826]], "relaxed_in": "r²SCAN", "starting_structure": "a calculated one from the Open Quantum Materials Database", "slab": {"atoms": 72, "thickness_A": 22.2, "surface_cell": {"a": 6.83, "b": 6.94, "gamma": 90.0}}}, "ground_state": {"method": "r²SCAN", "program": "dft", "energy_above_hull_meV_per_atom": 0, "magnetic_order": "antiferromagnetic"}, "notes_on_the_results": {"notes": ["The surface stress isn't converged with thickness: a thinner slab gives 0.5 N/m.", "The remaining notes are on the crystal's structure and ground state.", "Without a U, the gap in r²SCAN of a compound with moments on an open d shell can be several times too narrow."]}, "run_times": {"this_property": ["The learned potential PET-OMat, first guess at the structure, which DFT may not use (36 atoms): 11 s on 4 vCPUs (AMD EPYC).", "The learned potential PET-OMat, screening and relaxations of candidate slabs, 5 runs: from 97 s (at most 96 atoms, 1 face) to 14 min (at most 200 atoms, 10 faces) on 16 vCPUs, summing to 27 min.", "r²SCAN relaxation in a fixed cell, 6 runs (spin-polarised, cell with vacuum): from 29 s (36 atoms, 9 k-points, 6 steps) to 8.8 min (108 atoms, 8 k-points, 6 steps) on 16 vCPUs (Intel Xeon), summing to 28 min.", "r²SCAN single point, 16 runs (spin-polarised): from 27 s (36 atoms, 24 k-points) to 1.8 h (108 atoms, 40 k-points, cell with vacuum) on 16 vCPUs (Intel Xeon), summing to 2.7 h.", "r²SCAN single point with band energies, 4 runs (spin-polarised): from 12 s (36 atoms, 15 k-points, bands at 1 k-point) to 21 min (108 atoms, 15 k-points, bands at 17 k-points, cell with vacuum) on 16 vCPUs (Intel Xeon), summing to 36 min.", "HSE06 single point with band energies (36 atoms, 15 k-points, bands at 2 k-points, spin-polarised): 90 s on 16 vCPUs (Intel Xeon).", "HSE06 single point, 2 runs (spin-polarised, cell with vacuum): 4.3 min (36 atoms, 9 k-points) and 18 min (72 atoms, 6 k-points) on 16 vCPUs (Intel Xeon).", "HSE06 single point (72 atoms, 6 k-points, spin-polarised, cell with vacuum): 11 min on 32 vCPUs (Intel Xeon).", "Together these used 80 vCPU-hours.", "These runs were for 4 cuts of its faces together."]}}